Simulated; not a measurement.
{"formula": "Sc2AgGa", "space_group": "Fm-3m", "property": "relaxed structure and formation energy", "method": {"name": "r²SCAN", "program": "dft", "known_error": "On alloys and other crystals with few anions or none in our tests, it missed measured formation enthalpies by 0.05 eV per atom and volumes by 1.5% on average. Its competing phases and elements may have used one too. Put on one zero, their energies agreed within 0.13 meV per atom in nine of ten, but about one magnetic run in fifty ended in another state."}, "notes": ["A learned potential took the relaxation's first steps, and DFT finished it. No distortion of lower symmetry was looked for, except any that an order of spins or orbitals brings, so the crystal may be unstable against one.", "The hull is built from a list of measured and predicted phases of these elements, in the same method. Most of those were relaxed by a learned potential and then loosely by DFT, which in a few left the potential's cell as it was.", "In our tests the cohesive energies of 22 transition metals missed by 0.4 eV per atom on average, and a compound carries its elements' errors in proportion.", "The states at the Fermi level are averaged over about 0.1 eV.", "The formation energy is relative to hcp Sc (ferromagnetic in r²SCAN, unlike the real metal; the moments lower that metal by about 40 meV per Sc atom), fcc Ag and α-Ga.", "Our list of phases has no other structure of this formula, so none was compared.", "The relaxed crystal is itself among the listed phases, one from the Materials Project."], "values": {"formation_energy_eV_per_atom": -0.494, "energy_above_hull_meV_per_atom": 17, "cohesive_energy_eV_per_atom": 3.94, "band_gap_eV": 0.0, "states_at_fermi_level_per_eV_per_atom": 0.55, "unenhanced_sommerfeld_coefficient_mJ_per_K2_per_mol_of_atoms": 1.29, "density_g_per_cm3": 5.72, "volume_Å3_per_atom": 19.41, "magnetic_order": "none", "dimensions_of_bonding": 3, "is_polar": false, "nearest_neighbours_Å": {"Sc–Ag": 2.93, "Sc–Ga": 2.93}, "neighbours": {"Sc": "4 Ga at 2.93 Å, 4 Ag at 2.93 Å and 6 Sc at 3.39 Å", "Ag": "8 Sc at 2.93 Å and 6 Ga at 3.39 Å", "Ga": "8 Sc at 2.93 Å and 6 Ag at 3.39 Å"}, "lowest_mixture_of_other_formulas": [{"formula": "Sc3Ga2", "space_group": "I4/mcm", "share_of_atoms": 0.625, "formation_energy_eV_per_atom": -0.643, "structure_is_from": "the Materials Project"}, {"formula": "ScAg2", "space_group": "I4/mmm", "share_of_atoms": 0.375, "formation_energy_eV_per_atom": -0.292, "structure_is_from": "the Materials Project"}], "energy_above_that_mixture_meV_per_atom": 17}, "structure": {"cell": {"a": 6.771}, "sites": [["Sc", "8c", 0.25, 0.25, 0.25], ["Ag", "4a", 0, 0, 0], ["Ga", "4b", 0.5, 0.5, 0.5]], "relaxed_in": "r²SCAN", "before_relaxation": {"source": "a calculated one from the Open Quantum Materials Database", "space_group": "Fm-3m", "cell": {"a": 6.811}, "sites": [["Sc", "8c", 0.25, 0.25, 0.25], ["Ag", "4a", 0, 0, 0], ["Ga", "4b", 0.5, 0.5, 0.5]]}}, "notes_on_the_results": {"notes": ["No lower state came from starting with parallel or opposed spins."]}, "run_times": {"relaxation_and_ground_state": ["The learned potential PET-MAD, first guess at the structure, which DFT may not use (4 atoms): 10 s on 4 vCPUs (Intel Xeon).", "r²SCAN single point, 11 runs: from 5 s (4 atoms, 432 k-points, light settings) to 16 s (8 atoms, 216 k-points, spin-polarised, light settings) on 4 vCPUs (AMD EPYC), summing to 1.7 min.", "r²SCAN relaxation, 2 runs (4 atoms): 6 s (8×8×8 k-mesh, 4 steps) and 9 s (14×14×14 k-mesh, 2 steps) on 4 vCPUs (AMD EPYC).", "r²SCAN single point with band energies (4 atoms, 8×8×8 k-mesh, bands at 108 k-points): 8 s on 4 vCPUs (AMD EPYC).", "Together these used 9.1 vCPU-minutes."]}}